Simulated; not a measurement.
{"formula": "V2O5", "space_group": "Cmcm", "property": "electronic permittivity and Born charges", "method": {"name": "HSE06 perturbation theory, with the ions held, on the structure from r²SCAN+rVV10", "program": "dft", "known_error": "In our tests of HSE06 on 19 crystals without moments, the electronic permittivity was typically 2% from the measured one, and at worst 35% too low."}, "notes": ["The indices and the reflectance, at normal incidence, hold well below the gap and above the vibrations, and the polarisability is by Clausius and Mossotti's relation. A single permittivity is a mean over directions, and the single index and the reflectance follow from the mean electronic permittivity. The principal indices are listed lowest first, and the birefringence is their spread.", "Tensors have x along a and y in the plane of a and b, and a Born tensor is that of the atom at its site's listed position, with a row for each direction of the field. An element's sites are numbered in the structure's order.", "The structure's stability wasn't tested in HSE06.", "The remaining notes are on the crystal's structure and ground state.", "In our tests on thirteen oxides of pentavalent V, the gap in r²SCAN was from 13% narrower than the measured one to 30% wider, and more often wider."], "caution": "The crystal's structure or ground state is in some doubt; see the notes after the results.", "values": {"electronic_permittivity": 3.93, "refractive_index": 1.98, "principal_refractive_indices": [1.684, 2.08, 2.152], "birefringence": 0.468, "reflectance_below_the_gap": 0.109, "electronic_polarisability_Å3_per_formula_unit": 11.5, "electronic_permittivity_tensor": [[4.33, 0, 0], [0, 2.84, 0], [0, 0, 4.63]], "born_charges_e": [{"site": "V", "mean": 4.84, "tensor": [[5.81, 0, 0], [0, 2.65, -0.02], [0, 0.67, 6.05]]}, {"site": "O1", "mean": -2.64, "tensor": [[-1.01, 0, 0], [0, -0.68, 0], [0, 0, -6.22]]}, {"site": "O2", "mean": -0.86, "tensor": [[-0.48, 0, 0], [0, -1.66, 0], [0, -0.06, -0.43]]}, {"site": "O3", "mean": -2.66, "tensor": [[-4.83, 0, 0], [0, -0.65, -0.35], [0, -0.62, -2.51]]}]}, "measured": ["Measured on V2O5 (Pmmn): electronic permittivity 4.", "Measured on V2O5 (Pmmn): refractive index 2.42."], "structure": {"cell": {"a": 3.529, "b": 9.737, "c": 11.371}, "sites": [["V", "8f", 0, 0.2031, 0.1047], ["O", "4c", 0, 0.2706, 0.25], ["O", "8f", 0, 0.0433, 0.1197], ["O", "8f", 0, 0.2506, 0.5682]], "relaxed_in": "r²SCAN+rVV10", "starting_structure": "a calculated one from the Alexandria database"}, "ground_state": {"method": "r²SCAN+rVV10", "program": "dft", "energy_above_hull_meV_per_atom": 58, "magnetic_order": "none"}, "notes_on_the_results": {"notes": ["Light that passes straight through the layers has indices of 2.080 and 2.152, which differ by 0.072.", "The remaining notes are on the crystal's structure and ground state.", "The crystal lies 58 meV per atom above another structure of this formula, one from our own calculations in space group P4/n.", "Another structure of this formula, a measured one (COD 2020756) in space group Pmmn, lies 44 meV per atom below the crystal."]}, "run_times": {"this_property": ["HSE06 single point (14 atoms, 24 k-points): 10 s on 16 vCPUs (AMD EPYC).", "HSE06 DFPT permittivity and Born charges with their ground state (14 atoms, 24 k-points, further k-points of its own for the field's response): 66 s on 16 vCPUs (AMD EPYC).", "Together these used 20 vCPU-minutes."]}}